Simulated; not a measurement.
{"formula": "PaBr4", "space_group": "I4_1/amd", "property": "Bader charges", "method": {"name": "r²SCAN+rVV10, with Bader's analysis of the density", "program": "our DFT code", "known_error": "In our tests on over 100 crystals, our DFT code's and VASP's mean charges of an element differed by 0.01 e in the median, and by about 0.3 e at most, in perchlorates, where our DFT code's match a calculation with all the electrons."}, "notes": ["A Bader charge is not an oxidation state: in a salt it's usually smaller, and in an alloy it also counts how the atoms share the space.", "Our own script averages the atoms' charges, and gives any maximum of the density on a bond between two like atoms of a non-metal or metalloid to those atoms.", "The values leave out spin–orbit coupling.", "The remaining notes are on the crystal's structure and ground state.", "Few compounds of Pa have been made, so a missing competing phase is likelier than usual.", "A partly filled 5f shell has several states in r²SCAN, and a calculation can end in one that is up to 0.1 eV per atom above the lowest, with another gap and another ranking of the magnetic orders.", "r²SCAN puts the filled 5f levels of protactinium too high and the empty ones too low, so the real gap may be much wider than r²SCAN's, as it was by 1.5 to 2 eV in our tests of three dioxides.", "With spin–orbit coupling a gap in r²SCAN+rVV10 is usually too narrow, so it needn't be nearer the real one than the gap without.", "r²SCAN+rVV10 can choose the wrong magnetic order, or give one to a crystal that really has none."], "caution": "The crystal's structure or ground state is in some doubt; see the notes after the results.", "values": {"mean_charges_e": {"Pa": 2.34, "Br": -0.58}, "mean_basin_volumes_Å3": {"Pa": 20.0, "Br": 34.0}}, "structure": {"origin_choice": 2, "cell": {"a": 8.846, "c": 7.978}, "sites": [["Pa", "4a", 0, 0.75, 0.125], ["Br", "16h", 0, 0.0621, 0.2012]], "relaxed_in": "r²SCAN+rVV10", "starting_structure": "a measured one from the Crystallography Open Database"}, "ground_state": {"method": "r²SCAN+rVV10", "program": "our DFT code", "energy_above_hull_meV_per_atom": 0, "magnetic_order": "antiferromagnetic"}, "notes_on_the_results": {"notes": ["The remaining notes are on the crystal's structure and ground state.", "The ground state's moments on protactinium are the spins alone, without the orbital moments that spin–orbit coupling brings. The real moments on protactinium, and their order, may be quite different, or they may vanish."]}, "run_times": {"this_property": ["Our DFT code, r²SCAN+rVV10 single point with Bader charges (10 atoms, 5×5×5 k-mesh, spin-polarised): 83 s on 4 vCPUs (AMD EPYC)."]}}